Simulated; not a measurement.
{"formula": "CaSbF5", "space_group": "P2_1/c", "property": "band gap", "method": {"name": "HSE06, without phonons or spin–orbit coupling, but for the values that name the coupling", "program": "dft"}, "notes": ["HSE06's band edges were sought on its k-mesh, at points where the ground state's bands lie at or near their edges, and where its own levels pointed to a narrower gap. So a place that symmetry doesn't fix is usually taken from those bands, and is only rough.", "The change that spin–orbit coupling makes to the gap is from HSE06 made self-consistent with it.", "Coordinates of k are in the reciprocal axes of the conventional cell."], "caution": "The crystal's structure or ground state is in some doubt; see the notes after the results.", "values": {"band_gap_eV": 5.78, "gap_type": "indirect", "valence_top_at": "near k = (0.26, 0, 0.02)", "conduction_bottom_at": "zone-boundary point k = (0.5, 0, 0)", "least_direct_gap_eV": 5.82, "least_direct_gap_at": "zone-boundary point k = (0.5, 0, 0)", "band_gap_with_spin_orbit_eV": 5.74, "least_direct_gap_with_spin_orbit_eV": 5.77}, "structure": {"cell": {"a": 5.989, "b": 10.875, "c": 8.046, "beta": 129.18}, "sites": [["Ca", "4e", -0.0061, 0.0123, 0.2477], ["Sb", "4e", 0.4365, 0.748, 0.6577], ["F", "4e", 0.1459, 0.5989, 0.0607], ["F", "4e", 0.1655, 0.5922, 0.5933], ["F", "4e", 0.1413, 0.7335, 0.3415], ["F", "4e", 0.3889, 0.1156, 0.918], ["F", "4e", 0.4071, 0.1232, 0.4379]], "relaxed_in": "r²SCAN", "starting_structure": "a calculated one from the Alexandria database"}, "ground_state": {"method": "r²SCAN", "program": "dft", "energy_above_hull_meV_per_atom": 14, "band_gap_eV": 4.9, "band_gap_with_spin_orbit_eV": 4.86, "magnetic_order": "none"}, "notes_on_the_results": {"notes": ["The remaining notes are on the crystal's structure and ground state.", "The crystal's relaxation moved far from the starting structure.", "Started from a learned potential's guess instead, DFT relaxes the crystal into another form, with space group Cmcm and 13.82 Å³ per atom, which is 3 meV per atom lower."], "on_the_method": {"known_error": "In our tests on ten ionic halides to which it gave 4 to 6 eV, HSE06 was 1.1 to 2.6 eV narrower than the measured band gap."}}, "run_times": {"this_property": ["HSE06 single point with band energies, 2 runs (28 atoms): 16 s (8 k-points, bands at 1 k-point) and 24 s (20 k-points, bands at 7 k-points) on 16 vCPUs (AMD EPYC).", "HSE06+SOC single point with band energies (28 atoms, 8 k-points, bands at 1 k-point): 55 s on 32 vCPUs (AMD EPYC).", "Together these used 40 vCPU-minutes."]}}